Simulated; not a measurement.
{"formula": "RbLaF4", "space_group": "Pnma", "property": "electric field gradients and quadrupole couplings", "method": {"name": "r²SCAN", "program": "dft", "known_error": "In our tests on 74 crystals, 83 quadrupole couplings of various elements lay typically 10% from the measured ones, and within 25% four times in five, though small ones can be far off."}, "notes": ["The gradients are for atoms at rest. Vzz is the tensor's principal value of largest size. A coupling is the size of eQVzz/h, for the isotope's tabulated quadrupole moment Q (Stone, IAEA, INDC(NDS)-0833, 2021). A site's number counts its element's sites in the structure's order.", "The remaining notes are on the crystal's structure and ground state.", "The gap of a halide in r²SCAN is typically 25 to 35% too narrow, by our tests."], "caution": "Some of these results are doubtful; see the notes after them.", "structure": {"cell": {"a": 6.466, "b": 3.858, "c": 16.136}, "sites": [["Rb", "4c", 0.2237, 0.25, 0.2009], ["La", "4c", 0.2519, 0.25, 0.9413], ["F", "4c", 0.0957, 0.25, 0.8108], ["F", "4c", 0.1085, 0.25, 0.3692], ["F", "4c", 0.1344, 0.25, 0.5375], ["F", "4c", 0.4997, 0.25, 0.4436]], "relaxed_in": "r²SCAN", "starting_structure": "a measured one from the Crystallography Open Database"}, "values": {"sites": {"Rb": {"Vzz_1e21_V_per_m2": -3.69, "asymmetry": 0.99, "isotope": "87Rb", "quadrupole_coupling_size_MHz": 11.9, "highest_NQR_line_MHz": 6.86}, "La": {"Vzz_1e21_V_per_m2": -4.88, "asymmetry": 0.25, "Vzz_axis": "along b", "isotope": "139La", "quadrupole_coupling_size_MHz": 24.3, "highest_NQR_line_MHz": 5.18}, "F1": {"Vzz_1e21_V_per_m2": 2.12, "asymmetry": 0.65}, "F2": {"Vzz_1e21_V_per_m2": -2.95, "asymmetry": 0.43}, "F3": {"Vzz_1e21_V_per_m2": -1.52, "asymmetry": 0.4}, "F4": {"Vzz_1e21_V_per_m2": -2.31, "asymmetry": 0.81}}}, "ground_state": {"method": "r²SCAN", "program": "dft", "energy_above_hull_meV_per_atom": 0, "magnetic_order": "none"}, "notes_on_the_results": {"notes": ["Where the asymmetry is near 1, Vzz's sign and axis say little."]}, "run_times": {"this_property": ["r²SCAN single point with electric field gradients (24 atoms, 100 k-points): 10 s on 16 vCPUs (AMD EPYC)."]}}